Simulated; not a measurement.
{"formula": "ZrCl4", "space_group": "P2/c", "property": "surface energy and band edges", "of": {"face": "(1 1 0)", "termination": "Cl, with Cl at 1.32 Å beneath it as cut"}, "method": {"name": "r²SCAN+rVV10 on a slab, with HSE06 for the band edges that are marked so", "program": "dft", "known_error": "In our tests on ten faces, ionisation energies were on average 0.4 eV off in HSE06 and 0.8 in r²SCAN, and up to 1.1 and 1.7 too low (MgO), and seven faces' affinities 0.3 and 0.4 eV off on average, and up to 0.9 and 1.2; the surface energy is untested."}, "notes": ["Layers, chains or molecules can stay where the learned potential left them, with forces under the limit, so the outer atoms' moves are unsure.", "The cut isn't flat, but goes round some atoms.", "The cut breaks no bond between nearest neighbours.", "The slab is bare and stoichiometric. A learned potential (PET-OMat) chose its cut and starting positions, from which r²SCAN+rVV10 relaxed it, with its middle held. A reconstruction may have been missed.", "The remaining notes are on the crystal's structure and ground state.", "The gap of a halide in r²SCAN+rVV10 is typically 25 to 35% too narrow, by our tests."], "values": {"surface_energy_J_per_m2": 0.12, "ionisation_energy_eV": 8.31, "electron_affinity_eV": 4.39, "ionisation_energy_hse06_eV": 8.88, "electron_affinity_hse06_eV": 4.11, "gap_at_face_eV": 3.92, "tensile_surface_stress_averaged_over_directions_N_per_m": 0.0, "outer_atoms_move_out_from_slab_middle_A": {"Cl": 0.02}}, "structure": {"cell": {"a": 6.307, "b": 7.341, "c": 6.214, "beta": 109.05}, "sites": [["Zr", "2e", 0, 0.1672, 0.25], ["Cl", "4g", 0.2306, 0.1093, 0.9973], ["Cl", "4g", 0.2572, 0.3684, 0.4852]], "relaxed_in": "r²SCAN+rVV10", "starting_structure": "a measured one from the Crystallography Open Database", "slab": {"atoms": 50, "thickness_A": 23.1, "surface_cell": {"a": 6.21, "b": 9.68, "gamma": 102.3}}}, "ground_state": {"method": "r²SCAN+rVV10", "program": "dft", "energy_above_hull_meV_per_atom": 0, "magnetic_order": "none"}, "run_times": {"this_property": ["The learned potential PET-OMat, first guess at the structure, which DFT may not use (10 atoms): 11 s on 4 vCPUs (AMD EPYC).", "The learned potential PET-OMat, screening and relaxations of candidate slabs, 3 runs (at most 128 atoms): from 29 s (1 face) to 4.0 min (14 faces) on 16 vCPUs, summing to 5.8 min.", "r²SCAN+rVV10 relaxation in a fixed cell, 6 runs (cell with vacuum): from 5 s (20 atoms, 9 k-points, 5 steps) to 21 s (30 atoms, 6 k-points, 4 steps) on 16 vCPUs, summing to 94 s.", "r²SCAN+rVV10 single point, 7 runs (cell with vacuum): from 7 s (30 atoms, 12 k-points) to 23 s (50 atoms, 12 k-points) on 16 vCPUs, summing to 97 s.", "r²SCAN+rVV10 single point, 5 runs: from 9 s (10 atoms, 60 k-points) to 36 s (30 atoms, 4 k-points, cell with vacuum) on 4 vCPUs (Intel Xeon), summing to 90 s.", "r²SCAN+rVV10 single point with band energies, 3 runs (cell with vacuum): from 34 s (40 atoms, 12 k-points, bands at 16 k-points) to 43 s (50 atoms, 12 k-points, bands at 17 k-points) on 16 vCPUs (Intel Xeon), summing to 2.0 min.", "r²SCAN+rVV10 single point with band energies, 2 runs (10 atoms, bands at 1 k-point): 12 s (3×3×3 k-mesh) and 14 s (36 k-points) on 4 vCPUs (Intel Xeon).", "HSE06 single point with band energies (10 atoms, 3×3×3 k-mesh, bands at 5 k-points): 21 s on 16 vCPUs (Intel Xeon).", "HSE06 single point, 3 runs (4 k-points, cell with vacuum): from 15 s (20 atoms) to 39 s (30 atoms) on 16 vCPUs (Intel Xeon), summing to 85 s.", "Together these used 3.5 vCPU-hours.", "These runs were for 3 cuts of its faces together."]}}